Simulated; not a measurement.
{"material": "amorphous Zr₀.₇Ti₀.₃O₂ on GaN", "family": "amorphous insulators on GaN and silicon carbide", "design": {"channel": "GaN", "host": "Zr", "guest": "Ti", "share": 0.3, "nitrogen": 0}, "what": "one cell of amorphous Zr₀.₇Ti₀.₃O₂", "formula": "Ti10Zr23O66", "method": "Quenched from the melt with the learned potential PET-MAD, which also gave the vibrations, and relaxed with its cell in r²SCAN (our DFT code). The gap with vibrations is from one snapshot, so its difference from the gap at rest is noisy. A gap is at Γ. It passes over one filled level for every 20 anions, and up to as many empty ones that are spread over fewer than ten atoms. The optical permittivity is from r²SCAN in VASP.", "check_against_measurements": {"summary": "Barriers for holes were compared with 18 photoemission values from three groups, mostly of simple oxides on GaN. A change of insulator within one group's values was 0.63 eV off, against 1.03 eV for predicting no change, but among the metal oxides alone it was hardly better than predicting no change. Barriers for electrons failed the same check (1.6 eV off, no better than no change), and oxynitrides, the interface's own dipole and the other properties are unchecked.", "properties": {"barrier for holes": {"bar": "missed, with an error in a change of 0.63 eV, where 0.5 was allowed and predicting no change gives 1.03", "least_change_taken_as_resolved": "0.65 eV"}}, "failed": {"barrier for electrons": "an error in a change of 1.63 eV, against a bar of 0.50 and 1.60 for predicting no change"}}, "known_limit": "Against 12 measured cases on GaN and SiC, ten of this method's conduction edges were within about 0.8 eV, as often high as low. MgO's was about 3 eV too low, and that of an oxide of Al and Ti 1.5 eV too high. So a change in the barrier for electrons between insulators was no better than predicting none.", "caveats": ["By our own rule, a cell is partly crystallised if its cations' strongest Bragg peak is over half a perfect crystal's. Glassy ones have 0.15 to 0.4 of it, and some lie between.", "The hybrid's gaps of these glasses can miss those of real films by about 2 eV either way. Silica's is 9.9 eV against a measured 8.9 (Afanas'ev and Stesmans, 2000), and MgO's barriers on GaN are 2.3 eV for holes and 0.1 for electrons, against a measured 1.2 and 2.8 (Supardan and colleagues, 2019)."], "quench_ps": 14.1, "partly_crystallised": false, "density_g_cm3": 4.782, "optical_permittivity_zz": 4.665, "gap_ev": {"r2scan": 3.781, "hse06": 5.012, "dielectric_dependent_pbe0": 5.434, "dielectric_dependent_pbe0_with_vibrations": 5.273}, "cations": {"Ti": {"anions_around": 5.8, "median_bond_angstrom": 1.924}, "Zr": {"anions_around": 6.435, "median_bond_angstrom": 2.128}}, "largest_force_left_ev_angstrom": 0.054, "structure_from_learned_potential": {"lattice_angstrom": [[10.943, 0.0, 0.0], [0.0, 10.943, 0.0], [0.0, 0.0, 10.943]], "sites_fractional": [["O", 0.8721, 0.9878, 0.3652], ["O", 0.3753, 0.5377, 0.8276], ["O", 0.906, 0.1042, 0.688], ["Ti", 0.5019, 0.0656, 0.8897], ["Ti", 0.3819, 0.7253, 0.066], ["O", 0.545, 0.9009, 0.8501], ["Zr", 0.7365, 0.6478, 0.6528], ["Ti", 0.8814, 0.0808, 0.4975], ["O", 0.3158, 0.3041, 0.8216], ["O", 0.0966, 0.9447, 0.968], ["Zr", 0.6374, 0.93, 0.6786], ["O", 0.4417, 0.5783, 0.4735], ["O", 0.5692, 0.5705, 0.68], ["Ti", 0.0266, 0.0135, 0.1195], ["O", 0.632, 0.0232, 0.0178], ["O", 0.2632, 0.7675, 0.5997], ["O", 0.4582, 0.1443, 0.2662], ["Zr", 0.1443, 0.7687, 0.9186], ["O", 0.0862, 0.9388, 0.2514], ["O", 0.0154, 0.3024, 0.5986], ["Zr", 0.2429, 0.1569, 0.9411], ["Zr", 0.6995, 0.8438, 0.9688], ["O", 0.7786, 0.9287, 0.8084], ["O", 0.3442, 0.0748, 0.8077], ["O", 0.0173, 0.3982, 0.1286], ["O", 0.2426, 0.4189, 0.3096], ["O", 0.3141, 0.1012, 0.5365], ["O", 0.5972, 0.47, 0.9289], ["Zr", 0.4304, 0.4094, 0.9677], ["O", 0.7325, 0.7986, 0.5601], ["Zr", 0.952, 0.9893, 0.8378], ["O", 0.6852, 0.7206, 0.8121], ["Ti", 0.6959, 0.6824, 0.2055], ["O", 0.9165, 0.5977, 0.6799], ["Ti", 0.9551, 0.244, 0.7636], ["Zr", 0.1, 0.7144, 0.6168], ["Zr", 0.9083, 0.5384, 0.0892], ["O", 0.9253, 0.1403, 0.164], ["O", 0.128, 0.2187, 0.3581], ["Zr", 0.7144, 0.8993, 0.385], ["O", 0.7239, 0.5087, 0.5184], ["O", 0.0765, 0.1496, 0.8454], ["Zr", 0.4902, 0.6986, 0.8055], ["Zr", 0.2362, 0.4575, 0.7361], ["Zr", 0.5114, 0.9947, 0.1772], ["Zr", 0.8524, 0.3729, 0.5381], ["O", 0.7893, 0.7306, 0.3472], ["O", 0.197, 0.7462, 0.095], ["O", 0.5506, 0.09, 0.7095], ["O", 0.6844, 0.0937, 0.2323], ["O", 0.7235, 0.0225, 0.5358], ["O", 0.2637, 0.8825, 0.3912], ["O", 0.3067, 0.6672, 0.3204], ["O", 0.971, 0.4691, 0.4242], ["O", 0.4984, 0.8013, 0.6422], ["O", 0.366, 0.5563, 0.0903], ["Zr", 0.1609, 0.765, 0.277], ["Ti", 0.9219, 0.6185, 0.354], ["O", 0.5199, 0.3298, 0.6193], ["O", 0.0133, 0.6434, 0.2203], ["Zr", 0.3951, 0.1964, 0.6654], ["O", 0.4845, 0.3719, 0.1497], ["O", 0.8557, 0.4675, 0.9236], ["O", 0.5465, 0.3915, 0.3757], ["O", 0.0383, 0.8396, 0.7612], ["O", 0.2702, 0.3142, 0.0435], ["O", 0.8095, 0.344, 0.7227], ["O", 0.8188, 0.2311, 0.4411], ["O", 0.6645, 0.8549, 0.1879], ["O", 0.5486, 0.6299, 0.2421], ["O", 0.1528, 0.1282, 0.1074], ["O", 0.0454, 0.0211, 0.5231], ["O", 0.8438, 0.1877, 0.9075], ["O", 0.0685, 0.3984, 0.8114], ["O", 0.1593, 0.5361, 0.5753], ["O", 0.0359, 0.7214, 0.4375], ["O", 0.8011, 0.5357, 0.2393], ["Ti", 0.9784, 0.5384, 0.8269], ["Zr", 0.1847, 0.0479, 0.4237], ["O", 0.1397, 0.6223, 0.7857], ["O", 0.8724, 0.9623, 0.0225], ["O", 0.328, 0.7649, 0.9006], ["O", 0.7776, 0.6898, 0.0559], ["Zr", 0.1522, 0.3021, 0.1854], ["O", 0.3993, 0.0685, 0.0275], ["Zr", 0.1456, 0.3802, 0.4708], ["Zr", 0.3987, 0.7717, 0.4687], ["Zr", 0.5914, 0.2645, 0.2488], ["Ti", 0.7819, 0.1223, 0.0859], ["O", 0.0053, 0.6431, 0.9622], ["O", 0.7132, 0.2801, 0.088], ["O", 0.5378, 0.7272, 0.9951], ["O", 0.5429, 0.239, 0.9013], ["Ti", 0.5515, 0.4664, 0.5389], ["O", 0.3996, 0.853, 0.1681], ["O", 0.2751, 0.3389, 0.5921], ["Zr", 0.4153, 0.5081, 0.2783], ["Zr", 0.7083, 0.3309, 0.8966], ["O", 0.528, 0.8896, 0.3962]]}, "structure_after_r2scan": {"lattice_angstrom": [[10.514, -0.211, -0.341], [-0.211, 10.998, 0.06], [-0.341, 0.06, 10.925]], "sites_fractional": [["O", 0.9159, 0.022, 0.3991], ["O", 0.3734, 0.5042, 0.832], ["O", 0.8754, 0.13, 0.7057], ["Ti", 0.5155, 0.052, 0.874], ["Ti", 0.399, 0.721, 0.0971], ["O", 0.5574, 0.8965, 0.8371], ["Zr", 0.728, 0.6676, 0.6488], ["Ti", 0.8881, 0.1228, 0.5284], ["O", 0.2635, 0.2617, 0.7856], ["O", 0.1389, 0.9483, 0.9325], ["Zr", 0.6288, 0.9328, 0.649], ["O", 0.4393, 0.5743, 0.4884], ["O", 0.5965, 0.533, 0.714], ["Ti", 0.0393, 0.0068, 0.0863], ["O", 0.6555, 0.0331, 0.0104], ["O", 0.2817, 0.7531, 0.6103], ["O", 0.4765, 0.1378, 0.2726], ["Zr", 0.1624, 0.7573, 0.9111], ["O", 0.0612, 0.9278, 0.2299], ["O", 0.9972, 0.2759, 0.5471], ["Zr", 0.2445, 0.1321, 0.9286], ["Zr", 0.7331, 0.8548, 0.9454], ["O", 0.7909, 0.9196, 0.7706], ["O", 0.3464, 0.0548, 0.7948], ["O", 0.0046, 0.3998, 0.1127], ["O", 0.2318, 0.4069, 0.2931], ["O", 0.2857, 0.1031, 0.5273], ["O", 0.5866, 0.5016, 0.9476], ["Zr", 0.4271, 0.4032, 0.0069], ["O", 0.7643, 0.8163, 0.5541], ["Zr", 0.98, 0.9806, 0.7824], ["O", 0.7114, 0.704, 0.8314], ["Ti", 0.6865, 0.7047, 0.1918], ["O", 0.9119, 0.5976, 0.6652], ["Ti", 0.9159, 0.2522, 0.8129], ["Zr", 0.1052, 0.6957, 0.6109], ["Zr", 0.8923, 0.5403, 0.0784], ["O", 0.9513, 0.1482, 0.1267], ["O", 0.1183, 0.2016, 0.3447], ["Zr", 0.7424, 0.9174, 0.3875], ["O", 0.706, 0.5257, 0.5154], ["O", 0.0449, 0.1474, 0.8758], ["Zr", 0.5149, 0.656, 0.8432], ["Zr", 0.2241, 0.4362, 0.7333], ["Zr", 0.5199, 0.0046, 0.1666], ["Zr", 0.847, 0.3983, 0.5316], ["O", 0.7997, 0.7463, 0.3374], ["O", 0.2069, 0.7503, 0.0925], ["O", 0.5547, 0.0926, 0.7087], ["O", 0.7068, 0.096, 0.2381], ["O", 0.7277, 0.047, 0.5276], ["O", 0.2465, 0.8852, 0.4036], ["O", 0.3053, 0.668, 0.3266], ["O", 0.9664, 0.472, 0.4066], ["O", 0.5409, 0.7532, 0.6507], ["O", 0.3568, 0.5512, 0.1015], ["Zr", 0.1595, 0.7696, 0.269], ["Ti", 0.9174, 0.6221, 0.3402], ["O", 0.5334, 0.3225, 0.6618], ["O", 0.0147, 0.6405, 0.2119], ["Zr", 0.3807, 0.1901, 0.6605], ["O", 0.4959, 0.3777, 0.18], ["O", 0.8317, 0.4782, 0.906], ["O", 0.5213, 0.3767, 0.4054], ["O", 0.0526, 0.8155, 0.746], ["O", 0.2579, 0.3051, 0.0255], ["O", 0.8062, 0.357, 0.7066], ["O", 0.7633, 0.2661, 0.4375], ["O", 0.6595, 0.8734, 0.2158], ["O", 0.5324, 0.6458, 0.2441], ["O", 0.1831, 0.1075, 0.1077], ["O", 0.0389, 0.0244, 0.5969], ["O", 0.7879, 0.2341, 0.9156], ["O", 0.0454, 0.3899, 0.807], ["O", 0.1412, 0.5156, 0.5747], ["O", 0.0416, 0.7232, 0.4317], ["O", 0.7822, 0.5508, 0.2265], ["Ti", 0.9684, 0.5383, 0.8195], ["Zr", 0.137, 0.0306, 0.4333], ["O", 0.1448, 0.6056, 0.7862], ["O", 0.9058, 0.9449, 0.9773], ["O", 0.3523, 0.7349, 0.9158], ["O", 0.8005, 0.7205, 0.0662], ["Zr", 0.1303, 0.2799, 0.1665], ["O", 0.4132, 0.059, 0.0135], ["Zr", 0.1417, 0.3664, 0.4516], ["Zr", 0.4009, 0.7655, 0.4774], ["Zr", 0.617, 0.2623, 0.2887], ["Ti", 0.7774, 0.1614, 0.091], ["O", 0.0068, 0.6391, 0.9548], ["O", 0.726, 0.3023, 0.1389], ["O", 0.5641, 0.74, 0.0269], ["O", 0.5185, 0.2646, 0.9073], ["Ti", 0.539, 0.4553, 0.5535], ["O", 0.4036, 0.8597, 0.1894], ["O", 0.2934, 0.3502, 0.5737], ["Zr", 0.41, 0.5037, 0.2921], ["Zr", 0.6525, 0.3744, 0.8294], ["O", 0.5466, 0.894, 0.4584]]}, "run_times": ["r²SCAN and HSE06 on the channel's crystal in our DFT code (4 atoms): 11 s on 16 vCPUs (Intel Xeon).", "melt, quench and vibrations of the glass with PET-MAD, 6 runs (99 atoms): 1,515 to 1,631 s each on 4 vCPUs (AMD EPYC).", "r²SCAN relaxation of the glass in our DFT code, 6 runs (99 atoms): 95 to 451 s each on 16 vCPUs (AMD EPYC, Intel Xeon).", "levels of the glass in our DFT code, once with HSE06 and twice with dielectric-dependent PBE0, 6 runs (99 atoms): 178 to 382 s each on 16 vCPUs (AMD EPYC, Intel Xeon).", "melt and quench of the insulator on the channel with PET-MAD, 10 runs (285 atoms): 731 to 1,541 s each on 16 vCPUs (AMD EPYC, Intel Xeon).", "r²SCAN relaxation of the stack in our DFT code, 10 runs (375 atoms): 369 to 845 s each on 16 vCPUs (AMD EPYC, Intel Xeon)."]}